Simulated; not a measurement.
{"material": "amorphous Zr₀.₉Al₀.₁O₁.₉₅ on GaN", "family": "amorphous insulators on GaN and silicon carbide", "design": {"channel": "GaN", "host": "Zr", "guest": "Al", "share": 0.1, "nitrogen": 0}, "what": "one periodic stack of amorphous Zr₀.₉Al₀.₁O₁.₉₅ and GaN(0001), with two interfaces", "formula": "Al4Ga120Zr33H18N120O81", "method": "Quenched from the melt with the learned potential PET-MAD, and partly relaxed in r²SCAN with the channel's inner planes held. The barriers use this stack's line-up, HSE06 edges for the channel, and dielectric-dependent PBE0 edges for the vibrating glass. The channel is two mirrored halves, whose backs are capped with hydrogen and face each other across a gap.", "check_against_measurements": {"summary": "Barriers for holes were compared with 18 photoemission values from three groups, mostly of simple oxides on GaN. A change of insulator within one group's values was 0.63 eV off, against 1.03 eV for predicting no change, but among the metal oxides alone it was hardly better than predicting no change. Barriers for electrons failed the same check (1.6 eV off, no better than no change), and oxynitrides, the interface's own dipole and the other properties are unchecked.", "properties": {"barrier for holes": {"bar": "missed, with an error in a change of 0.63 eV, where 0.5 was allowed and predicting no change gives 1.03", "least_change_taken_as_resolved": "0.65 eV"}}, "failed": {"barrier for electrons": "an error in a change of 1.63 eV, against a bar of 0.50 and 1.60 for predicting no change"}}, "known_limit": "Against 12 measured cases on GaN and SiC, ten of this method's conduction edges were within about 0.8 eV, as often high as low. MgO's was about 3 eV too low, and that of an oxide of Al and Ti 1.5 eV too high. So a change in the barrier for electrons between insulators was no better than predicting none.", "caveats": ["By our own rule, a cell is partly crystallised if its cations' strongest Bragg peak is over half a perfect crystal's. Glassy ones have 0.15 to 0.4 of it, and some lie between.", "The hybrid's gaps of these glasses can miss those of real films by about 2 eV either way. Silica's is 9.9 eV against a measured 8.9 (Afanas'ev and Stesmans, 2000), and MgO's barriers on GaN are 2.3 eV for holes and 0.1 for electrons, against a measured 1.2 and 2.8 (Supardan and colleagues, 2019)."], "against_photoemission": "This very pair wasn't compared. In the check's ZrO₂ on GaN, the insulator's conduction edge over the channel's valence edge is 0.32 eV below one group's measured value, and the barrier for holes is 0.75 eV above one group's measured value. This design may miss by another amount.", "quench_ps": 13.8, "partly_crystallised": false, "strongest_bragg_peak_of_the_cations": 0.288, "barriers_ev": {"electrons": 1.706, "holes": 0.786}, "r2scan_gap_at_one_k_point_ev": 2.293, "largest_force_left_ev_angstrom": 0.041, "structure_from_learned_potential": {"lattice_angstrom": [[9.567, 5.524, 0.0], [-9.567, 5.524, 0.0], [0.0, 0.0, 44.44]], "sites_fractional": [["Ga", 0.999, 0.5069, 0.632], ["Ga", 0.1662, 0.8383, 0.6316], ["Ga", 0.0056, 0.0077, 0.6312], ["Ga", 0.1624, 0.3386, 0.6323], ["Ga", 0.3319, 0.6685, 0.6315], ["Ga", 0.3336, 0.1689, 0.6294], ["Ga", 0.4985, 0.5061, 0.6283], ["Ga", 0.6643, 0.8347, 0.6322], ["Ga", 0.5031, 0.0064, 0.6315], ["Ga", 0.6696, 0.3374, 0.6286], ["Ga", 0.8326, 0.6748, 0.632], ["Ga", 0.8329, 0.165, 0.6326], ["N", 0.1673, 0.6719, 0.6171], ["N", 0.3345, 0.002, 0.6166], ["N", 0.1685, 0.1748, 0.6169], ["N", 0.3295, 0.5027, 0.6165], ["N", 0.4997, 0.8369, 0.6176], ["N", 0.5007, 0.3378, 0.6163], ["N", 0.667, 0.6713, 0.6163], ["N", 0.8342, 0.9996, 0.6175], ["N", 0.6683, 0.1689, 0.6164], ["N", 0.8339, 0.5082, 0.617], ["N", 0.0018, 0.8389, 0.617], ["N", 0.9939, 0.3362, 0.6174], ["Ga", 0.1668, 0.6674, 0.5732], ["Ga", 0.3335, 0.9996, 0.5728], ["Ga", 0.1665, 0.168, 0.573], ["Ga", 0.3319, 0.5001, 0.5727], ["Ga", 0.5001, 0.8337, 0.5734], ["Ga", 0.5, 0.3337, 0.5724], ["Ga", 0.6676, 0.6679, 0.5727], ["Ga", 0.8334, 0.9998, 0.5734], ["Ga", 0.6672, 0.1662, 0.5728], ["Ga", 0.8342, 0.5018, 0.573], ["Ga", 0.0004, 0.8341, 0.5731], ["Ga", 0.9987, 0.3335, 0.5735], ["N", 0.0, 0.5, 0.5585], ["N", 0.1667, 0.8333, 0.5585], ["N", 0.0, 0.0, 0.5585], ["N", 0.1667, 0.3333, 0.5585], ["N", 0.3333, 0.6667, 0.5585], ["N", 0.3333, 0.1667, 0.5585], ["N", 0.5, 0.5, 0.5585], ["N", 0.6667, 0.8333, 0.5585], ["N", 0.5, 0.0, 0.5585], ["N", 0.6667, 0.3333, 0.5585], ["N", 0.8333, 0.6667, 0.5585], ["N", 0.8333, 0.1667, 0.5585], ["Ga", 0.0, 0.5, 0.5145], ["Ga", 0.1667, 0.8333, 0.5145], ["Ga", 0.0, 0.0, 0.5145], ["Ga", 0.1667, 0.3333, 0.5145], ["Ga", 0.3333, 0.6667, 0.5145], ["Ga", 0.3333, 0.1667, 0.5145], ["Ga", 0.5, 0.5, 0.5145], ["Ga", 0.6667, 0.8333, 0.5145], ["Ga", 0.5, 0.0, 0.5145], ["Ga", 0.6667, 0.3333, 0.5145], ["Ga", 0.8333, 0.6667, 0.5145], ["Ga", 0.8333, 0.1667, 0.5145], ["N", 0.1667, 0.6667, 0.5001], ["N", 0.3333, 1.0, 0.5001], ["N", 0.1667, 0.1667, 0.5001], ["N", 0.3333, 0.5, 0.5001], ["N", 0.5, 0.8333, 0.5001], ["N", 0.5, 0.3333, 0.5001], ["N", 0.6667, 0.6667, 0.5001], ["N", 0.8333, 1.0, 0.5001], ["N", 0.6667, 0.1667, 0.5001], ["N", 0.8333, 0.5, 0.5001], ["N", 0.0, 0.8333, 0.5001], ["N", 1.0, 0.3333, 0.5001], ["Ga", 0.1667, 0.6667, 0.456], ["Ga", 0.3333, 1.0, 0.456], ["Ga", 0.1667, 0.1667, 0.456], ["Ga", 0.3333, 0.5, 0.456], ["Ga", 0.5, 0.8333, 0.456], ["Ga", 0.5, 0.3333, 0.456], ["Ga", 0.6667, 0.6667, 0.456], ["Ga", 0.8333, 1.0, 0.456], ["Ga", 0.6667, 0.1667, 0.456], ["Ga", 0.8333, 0.5, 0.456], ["Ga", 0.0, 0.8333, 0.456], ["Ga", 1.0, 0.3333, 0.456], ["N", 0.0, 0.5, 0.4416], ["N", 0.1667, 0.8333, 0.4416], ["N", 0.0, 0.0, 0.4416], ["N", 0.1667, 0.3333, 0.4416], ["N", 0.3333, 0.6667, 0.4416], ["N", 0.3333, 0.1667, 0.4416], ["N", 0.5, 0.5, 0.4416], ["N", 0.6667, 0.8333, 0.4416], ["N", 0.5, 0.0, 0.4416], ["N", 0.6667, 0.3333, 0.4416], ["N", 0.8333, 0.6667, 0.4416], ["N", 0.8333, 0.1667, 0.4416], ["Ga", 0.0, 0.5, 0.3976], ["Ga", 0.1667, 0.8333, 0.3976], ["Ga", 0.0, 0.0, 0.3976], ["Ga", 0.1667, 0.3333, 0.3976], ["Ga", 0.3333, 0.6667, 0.3976], ["Ga", 0.3333, 0.1667, 0.3976], ["Ga", 0.5, 0.5, 0.3976], ["Ga", 0.6667, 0.8333, 0.3976], ["Ga", 0.5, 0.0, 0.3976], ["Ga", 0.6667, 0.3333, 0.3976], ["Ga", 0.8333, 0.6667, 0.3976], ["Ga", 0.8333, 0.1667, 0.3976], ["N", 0.1667, 0.6667, 0.3832], ["N", 0.3333, 1.0, 0.3832], ["N", 0.1667, 0.1667, 0.3832], ["N", 0.3333, 0.5, 0.3832], ["N", 0.5, 0.8333, 0.3832], ["N", 0.5, 0.3333, 0.3832], ["N", 0.6667, 0.6667, 0.3832], ["N", 0.8333, 1.0, 0.3832], ["N", 0.6667, 0.1667, 0.3832], ["N", 0.8333, 0.5, 0.3832], ["N", 0.0, 0.8333, 0.3832], ["N", 1.0, 0.3333, 0.3832], ["H", 0.3333, 1.0, 0.3602], ["H", 0.1667, 0.1667, 0.3602], ["H", 0.3333, 0.5, 0.3602], ["H", 0.5, 0.8333, 0.3602], ["H", 0.6667, 0.6667, 0.3602], ["H", 0.6667, 0.1667, 0.3602], ["H", 0.8333, 0.5, 0.3602], ["H", 0.0, 0.8333, 0.3602], ["H", 1.0, 0.3333, 0.3602], ["Ga", 0.0009, 0.4924, 0.0002], ["Ga", 0.1672, 0.826, 0.0028], ["Ga", 0.0013, 0.9967, 0.0039], ["Ga", 0.172, 0.329, 0.9985], ["Ga", 0.3326, 0.662, 0.9998], ["Ga", 0.3378, 0.1618, 0.0008], ["Ga", 0.5034, 0.4963, 0.9975], ["Ga", 0.6666, 0.8272, 0.0004], ["Ga", 0.5014, 0.9937, 0.9993], ["Ga", 0.671, 0.3317, 0.0006], ["Ga", 0.8354, 0.6653, 0.0028], ["Ga", 0.8364, 0.1618, 0.0007], ["N", 0.166, 0.6587, 0.0151], ["N", 0.3358, 0.9946, 0.0148], ["N", 0.1715, 0.164, 0.0148], ["N", 0.3374, 0.4974, 0.0132], ["N", 0.5001, 0.8285, 0.0142], ["N", 0.5029, 0.331, 0.014], ["N", 0.6645, 0.6614, 0.0148], ["N", 0.8316, 0.9942, 0.0152], ["N", 0.6689, 0.1631, 0.0138], ["N", 0.8367, 0.4964, 0.0149], ["N", 0.0024, 0.8302, 0.0163], ["N", 0.0045, 0.3277, 0.0141], ["Ga", 0.1668, 0.6651, 0.0588], ["Ga", 0.3342, 0.9998, 0.0587], ["Ga", 0.168, 0.1675, 0.0587], ["Ga", 0.3343, 0.4997, 0.0575], ["Ga", 0.4998, 0.8328, 0.0581], ["Ga", 0.5005, 0.3339, 0.0581], ["Ga", 0.6653, 0.6657, 0.0585], ["Ga", 0.8323, 0.9991, 0.059], ["Ga", 0.6668, 0.1661, 0.0581], ["Ga", 0.834, 0.4991, 0.0587], ["Ga", 0.0004, 0.8328, 0.0596], ["Ga", 0.0012, 0.3327, 0.0582], ["N", 0.0, 0.5, 0.0728], ["N", 0.1667, 0.8333, 0.0728], ["N", 0.0, 0.0, 0.0728], ["N", 0.1667, 0.3333, 0.0728], ["N", 0.3333, 0.6667, 0.0728], ["N", 0.3333, 0.1667, 0.0728], ["N", 0.5, 0.5, 0.0728], ["N", 0.6667, 0.8333, 0.0728], ["N", 0.5, 0.0, 0.0728], ["N", 0.6667, 0.3333, 0.0728], ["N", 0.8333, 0.6667, 0.0728], ["N", 0.8333, 0.1667, 0.0728], ["Ga", 0.0, 0.5, 0.1169], ["Ga", 0.1667, 0.8333, 0.1169], ["Ga", 0.0, 0.0, 0.1169], ["Ga", 0.1667, 0.3333, 0.1169], ["Ga", 0.3333, 0.6667, 0.1169], ["Ga", 0.3333, 0.1667, 0.1169], ["Ga", 0.5, 0.5, 0.1169], ["Ga", 0.6667, 0.8333, 0.1169], ["Ga", 0.5, 0.0, 0.1169], ["Ga", 0.6667, 0.3333, 0.1169], ["Ga", 0.8333, 0.6667, 0.1169], ["Ga", 0.8333, 0.1667, 0.1169], ["N", 0.1667, 0.6667, 0.1313], ["N", 0.3333, 1.0, 0.1313], ["N", 0.1667, 0.1667, 0.1313], ["N", 0.3333, 0.5, 0.1313], ["N", 0.5, 0.8333, 0.1313], ["N", 0.5, 0.3333, 0.1313], ["N", 0.6667, 0.6667, 0.1313], ["N", 0.8333, 1.0, 0.1313], ["N", 0.6667, 0.1667, 0.1313], ["N", 0.8333, 0.5, 0.1313], ["N", 0.0, 0.8333, 0.1313], ["N", 1.0, 0.3333, 0.1313], ["Ga", 0.1667, 0.6667, 0.1753], ["Ga", 0.3333, 1.0, 0.1753], ["Ga", 0.1667, 0.1667, 0.1753], ["Ga", 0.3333, 0.5, 0.1753], ["Ga", 0.5, 0.8333, 0.1753], ["Ga", 0.5, 0.3333, 0.1753], ["Ga", 0.6667, 0.6667, 0.1753], ["Ga", 0.8333, 1.0, 0.1753], ["Ga", 0.6667, 0.1667, 0.1753], ["Ga", 0.8333, 0.5, 0.1753], ["Ga", 0.0, 0.8333, 0.1753], ["Ga", 1.0, 0.3333, 0.1753], ["N", 0.0, 0.5, 0.1897], ["N", 0.1667, 0.8333, 0.1897], ["N", 0.0, 0.0, 0.1897], ["N", 0.1667, 0.3333, 0.1897], ["N", 0.3333, 0.6667, 0.1897], ["N", 0.3333, 0.1667, 0.1897], ["N", 0.5, 0.5, 0.1897], ["N", 0.6667, 0.8333, 0.1897], ["N", 0.5, 0.0, 0.1897], ["N", 0.6667, 0.3333, 0.1897], ["N", 0.8333, 0.6667, 0.1897], ["N", 0.8333, 0.1667, 0.1897], ["Ga", 0.0, 0.5, 0.2338], ["Ga", 0.1667, 0.8333, 0.2338], ["Ga", 0.0, 0.0, 0.2338], ["Ga", 0.1667, 0.3333, 0.2338], ["Ga", 0.3333, 0.6667, 0.2338], ["Ga", 0.3333, 0.1667, 0.2338], ["Ga", 0.5, 0.5, 0.2338], ["Ga", 0.6667, 0.8333, 0.2338], ["Ga", 0.5, 0.0, 0.2338], ["Ga", 0.6667, 0.3333, 0.2338], ["Ga", 0.8333, 0.6667, 0.2338], ["Ga", 0.8333, 0.1667, 0.2338], ["N", 0.1667, 0.6667, 0.2482], ["N", 0.3333, 1.0, 0.2482], ["N", 0.1667, 0.1667, 0.2482], ["N", 0.3333, 0.5, 0.2482], ["N", 0.5, 0.8333, 0.2482], ["N", 0.5, 0.3333, 0.2482], ["N", 0.6667, 0.6667, 0.2482], ["N", 0.8333, 1.0, 0.2482], ["N", 0.6667, 0.1667, 0.2482], ["N", 0.8333, 0.5, 0.2482], ["N", 0.0, 0.8333, 0.2482], ["N", 1.0, 0.3333, 0.2482], ["H", 0.3333, 1.0, 0.2711], ["H", 0.1667, 0.1667, 0.2711], ["H", 0.3333, 0.5, 0.2711], ["H", 0.5, 0.8333, 0.2711], ["H", 0.6667, 0.6667, 0.2711], ["H", 0.6667, 0.1667, 0.2711], ["H", 0.8333, 0.5, 0.2711], ["H", 0.0, 0.8333, 0.2711], ["H", 1.0, 0.3333, 0.2711], ["Zr", 0.5307, 0.1591, 0.9332], ["Zr", 0.4561, 0.2844, 0.7583], ["O", 0.6659, 0.8315, 0.9581], ["Zr", 0.8408, 0.902, 0.698], ["O", 0.6042, 0.4315, 0.783], ["O", 0.9645, 0.1676, 0.9069], ["O", 0.998, 0.8695, 0.7189], ["O", 0.5146, 0.4804, 0.9551], ["O", 0.4525, 0.9095, 0.7796], ["Zr", 0.1136, 0.1255, 0.874], ["O", 0.305, 0.5002, 0.7207], ["O", 0.6818, 0.1046, 0.7396], ["O", 0.518, 0.3251, 0.905], ["O", 0.4953, 0.5102, 0.67], ["O", 0.9183, 0.5868, 0.9134], ["O", 0.6554, 0.8133, 0.674], ["Zr", 0.9386, 0.7499, 0.8836], ["O", 0.0238, 0.0245, 0.6733], ["O", 0.6809, 0.759, 0.7293], ["O", 0.4615, 0.0378, 0.8965], ["Al", 0.6315, 0.0501, 0.8823], ["O", 0.6626, 0.934, 0.9063], ["O", 0.3256, 0.6708, 0.9581], ["Zr", 0.1419, 0.9678, 0.9373], ["Zr", 0.9225, 0.3092, 0.9249], ["O", 0.3981, 0.1427, 0.7884], ["O", 0.4533, 0.7995, 0.7263], ["O", 0.3345, 0.9681, 0.8298], ["O", 0.0033, 0.6877, 0.8478], ["O", 0.4702, 0.6193, 0.8987], ["Zr", 0.9136, 0.2481, 0.8284], ["O", 0.8252, 0.6115, 0.8025], ["Zr", 0.9691, 0.8136, 0.8158], ["O", 0.3412, 0.1703, 0.6708], ["O", 0.5418, 0.6735, 0.7786], ["Zr", 0.6934, 0.1882, 0.6986], ["O", 0.241, 0.1302, 0.9103], ["O", 0.205, 0.3253, 0.958], ["O", 0.9562, 0.1978, 0.7867], ["O", 0.112, 0.0179, 0.7994], ["O", 0.0696, 0.3419, 0.7392], ["Zr", 0.1088, 0.4705, 0.7021], ["O", 0.9416, 0.4509, 0.7844], ["O", 0.5726, 0.2249, 0.8418], ["O", 0.9992, 0.99, 0.9622], ["O", 0.1554, 0.6764, 0.723], ["Zr", 0.26, 0.7973, 0.7631], ["O", 0.5074, 0.9963, 0.9575], ["Al", 0.488, 0.2912, 0.864], ["O", 0.3133, 0.3627, 0.7734], ["Zr", 0.3616, 0.5425, 0.7957], ["O", 0.0916, 0.9418, 0.8561], ["O", 0.8451, 0.7096, 0.6732], ["O", 0.3148, 0.7305, 0.9034], ["O", 0.9684, 0.9303, 0.9076], ["Zr", 0.2633, 0.5364, 0.8726], ["O", 0.8397, 0.0081, 0.7355], ["O", 0.6922, 0.9732, 0.7978], ["Zr", 0.3061, 0.8729, 0.8685], ["Zr", 0.5599, 0.04, 0.8169], ["Zr", 0.339, 0.3331, 0.9284], ["O", 0.8564, 0.155, 0.959], ["O", 0.8763, 0.3549, 0.7145], ["Zr", 0.614, 0.6415, 0.8621], ["O", 0.999, 0.1411, 0.8442], ["O", 0.4248, 0.5758, 0.8397], ["O", 0.3315, 0.6743, 0.6737], ["O", 0.5655, 0.2575, 0.7246], ["O", 0.0085, 0.5492, 0.6727], ["O", 0.5073, 0.9143, 0.8558], ["O", 0.8402, 0.5946, 0.7353], ["O", 0.1116, 0.766, 0.7923], ["O", 0.1447, 0.8277, 0.9045], ["O", 0.661, 0.3278, 0.6702], ["Zr", 0.7258, 0.4012, 0.8168], ["O", 0.6763, 0.3367, 0.958], ["Zr", 0.0697, 0.5796, 0.8185], ["O", 0.5527, 0.4981, 0.727], ["O", 0.8527, 0.8352, 0.7806], ["Zr", 0.5087, 0.3514, 0.6916], ["Zr", 0.4966, 0.6399, 0.7048], ["O", 0.8002, 0.1249, 0.6729], ["Zr", 0.628, 0.8993, 0.7579], ["O", 0.1172, 0.1282, 0.7382], ["Al", 0.2766, 0.0835, 0.8182], ["Zr", 0.9722, 0.6811, 0.7024], ["Zr", 0.873, 0.286, 0.7574], ["Zr", 0.13, 0.6503, 0.9298], ["O", 0.1319, 0.4317, 0.8341], ["O", 0.2408, 0.6211, 0.7848], ["O", 0.8197, 0.6612, 0.9624], ["Zr", 0.8438, 0.9903, 0.9325], ["O", 0.8892, 0.4199, 0.8414], ["O", 0.135, 0.3591, 0.6719], ["O", 0.1737, 0.8561, 0.6742], ["O", 0.7232, 0.2292, 0.797], ["O", 0.3475, 0.147, 0.9585], ["O", 0.6053, 0.4658, 0.8503], ["Al", 0.2226, 0.3251, 0.7377], ["Zr", 0.3436, 0.8471, 0.6954], ["O", 0.2902, 0.9543, 0.7281], ["O", 0.5025, 0.0111, 0.6742], ["Zr", 0.9773, 0.0414, 0.7703], ["O", 0.7429, 0.1241, 0.8514], ["O", 0.8097, 0.7756, 0.8492], ["Zr", 0.4912, 0.7666, 0.9286], ["O", 0.7223, 0.2093, 0.9095], ["O", 0.0054, 0.4758, 0.9584], ["O", 0.2389, 0.6852, 0.8487], ["O", 0.3317, 0.2613, 0.7195], ["O", 0.7265, 0.6529, 0.9003], ["Zr", 0.1876, 0.0447, 0.7039], ["O", 0.1561, 0.8131, 0.9611], ["Zr", 0.7173, 0.5217, 0.9334], ["O", 0.313, 0.2028, 0.849], ["O", 0.0916, 0.4756, 0.9029], ["O", 0.2529, 0.3528, 0.8893], ["Zr", 0.7175, 0.6279, 0.7622]]}, "structure_after_r2scan": {"lattice_angstrom": [[9.567, 5.524, 0.0], [-9.567, 5.524, 0.0], [0.0, 0.0, 44.44]], "sites_fractional": [["Ga", 0.9982, 0.5059, 0.6315], ["Ga", 0.1648, 0.837, 0.6314], ["Ga", 0.0029, 0.0061, 0.6316], ["Ga", 0.1613, 0.3377, 0.6319], ["Ga", 0.3311, 0.6677, 0.6314], ["Ga", 0.3315, 0.1677, 0.6295], ["Ga", 0.4974, 0.5054, 0.6287], ["Ga", 0.6637, 0.8341, 0.6324], ["Ga", 0.5017, 0.0056, 0.6315], ["Ga", 0.6672, 0.3367, 0.6287], ["Ga", 0.8317, 0.6729, 0.6321], ["Ga", 0.8318, 0.1669, 0.6318], ["N", 0.1668, 0.6712, 0.617], ["N", 0.3333, 0.0014, 0.6166], ["N", 0.1662, 0.173, 0.6169], ["N", 0.3291, 0.5023, 0.6164], ["N", 0.4992, 0.8365, 0.6177], ["N", 0.4985, 0.3369, 0.6163], ["N", 0.6661, 0.6704, 0.6164], ["N", 0.8327, 0.9998, 0.6176], ["N", 0.6658, 0.1686, 0.6162], ["N", 0.8325, 0.5068, 0.6169], ["N", 0.0002, 0.8379, 0.617], ["N", 0.9941, 0.3366, 0.6168], ["Ga", 0.1669, 0.6674, 0.5732], ["Ga", 0.3335, 0.9996, 0.5729], ["Ga", 0.1661, 0.1677, 0.573], ["Ga", 0.332, 0.5001, 0.5727], ["Ga", 0.5002, 0.8338, 0.5735], ["Ga", 0.4997, 0.3337, 0.5725], ["Ga", 0.6675, 0.6678, 0.5729], ["Ga", 0.8332, 0.9997, 0.5735], ["Ga", 0.6667, 0.1663, 0.5727], ["Ga", 0.834, 0.5016, 0.573], ["Ga", 0.0001, 0.8339, 0.5732], ["Ga", 0.9988, 0.3337, 0.5733], ["N", 0.0, 0.5, 0.5585], ["N", 0.1667, 0.8333, 0.5585], ["N", 0.0, 0.0, 0.5585], ["N", 0.1667, 0.3333, 0.5585], ["N", 0.3333, 0.6667, 0.5585], ["N", 0.3333, 0.1667, 0.5585], ["N", 0.5, 0.5, 0.5585], ["N", 0.6667, 0.8333, 0.5585], ["N", 0.5, 0.0, 0.5585], ["N", 0.6667, 0.3333, 0.5585], ["N", 0.8333, 0.6667, 0.5585], ["N", 0.8333, 0.1667, 0.5585], ["Ga", 0.0, 0.5, 0.5145], ["Ga", 0.1667, 0.8333, 0.5145], ["Ga", 0.0, 0.0, 0.5145], ["Ga", 0.1667, 0.3333, 0.5145], ["Ga", 0.3333, 0.6667, 0.5145], ["Ga", 0.3333, 0.1667, 0.5145], ["Ga", 0.5, 0.5, 0.5145], ["Ga", 0.6667, 0.8333, 0.5145], ["Ga", 0.5, 0.0, 0.5145], ["Ga", 0.6667, 0.3333, 0.5145], ["Ga", 0.8333, 0.6667, 0.5145], ["Ga", 0.8333, 0.1667, 0.5145], ["N", 0.1667, 0.6667, 0.5001], ["N", 0.3333, 1.0, 0.5001], ["N", 0.1667, 0.1667, 0.5001], ["N", 0.3333, 0.5, 0.5001], ["N", 0.5, 0.8333, 0.5001], ["N", 0.5, 0.3333, 0.5001], ["N", 0.6667, 0.6667, 0.5001], ["N", 0.8333, 1.0, 0.5001], ["N", 0.6667, 0.1667, 0.5001], ["N", 0.8333, 0.5, 0.5001], ["N", 0.0, 0.8333, 0.5001], ["N", 1.0, 0.3333, 0.5001], ["Ga", 0.1667, 0.6667, 0.456], ["Ga", 0.3333, 1.0, 0.456], ["Ga", 0.1667, 0.1667, 0.456], ["Ga", 0.3333, 0.5, 0.456], ["Ga", 0.5, 0.8333, 0.456], ["Ga", 0.5, 0.3333, 0.456], ["Ga", 0.6667, 0.6667, 0.456], ["Ga", 0.8333, 1.0, 0.456], ["Ga", 0.6667, 0.1667, 0.456], ["Ga", 0.8333, 0.5, 0.456], ["Ga", 0.0, 0.8333, 0.456], ["Ga", 1.0, 0.3333, 0.456], ["N", 0.0, 0.5, 0.4416], ["N", 0.1667, 0.8333, 0.4416], ["N", 0.0, 0.0, 0.4416], ["N", 0.1667, 0.3333, 0.4416], ["N", 0.3333, 0.6667, 0.4416], ["N", 0.3333, 0.1667, 0.4416], ["N", 0.5, 0.5, 0.4416], ["N", 0.6667, 0.8333, 0.4416], ["N", 0.5, 0.0, 0.4416], ["N", 0.6667, 0.3333, 0.4416], ["N", 0.8333, 0.6667, 0.4416], ["N", 0.8333, 0.1667, 0.4416], ["Ga", 0.0, 0.5, 0.3976], ["Ga", 0.1667, 0.8333, 0.3976], ["Ga", 0.0, 0.0, 0.3976], ["Ga", 0.1667, 0.3333, 0.3976], ["Ga", 0.3333, 0.6667, 0.3976], ["Ga", 0.3333, 0.1667, 0.3976], ["Ga", 0.5, 0.5, 0.3976], ["Ga", 0.6667, 0.8333, 0.3976], ["Ga", 0.5, 0.0, 0.3976], ["Ga", 0.6667, 0.3333, 0.3976], ["Ga", 0.8333, 0.6667, 0.3976], ["Ga", 0.8333, 0.1667, 0.3976], ["N", 0.1667, 0.6667, 0.3832], ["N", 0.3333, 1.0, 0.3832], ["N", 0.1667, 0.1667, 0.3832], ["N", 0.3333, 0.5, 0.3832], ["N", 0.5, 0.8333, 0.3832], ["N", 0.5, 0.3333, 0.3832], ["N", 0.6667, 0.6667, 0.3832], ["N", 0.8333, 1.0, 0.3832], ["N", 0.6667, 0.1667, 0.3832], ["N", 0.8333, 0.5, 0.3832], ["N", 0.0, 0.8333, 0.3832], ["N", 1.0, 0.3333, 0.3832], ["H", 0.3333, 1.0, 0.3602], ["H", 0.1667, 0.1667, 0.3602], ["H", 0.3333, 0.5, 0.3602], ["H", 0.5, 0.8333, 0.3602], ["H", 0.6667, 0.6667, 0.3602], ["H", 0.6667, 0.1667, 0.3602], ["H", 0.8333, 0.5, 0.3602], ["H", 0.0, 0.8333, 0.3602], ["H", 1.0, 0.3333, 0.3602], ["Ga", 0.0006, 0.4936, 0.0], ["Ga", 0.1665, 0.827, 0.0026], ["Ga", 0.0008, 0.9982, 0.0037], ["Ga", 0.1713, 0.3301, 0.9988], ["Ga", 0.3323, 0.6632, 0.9995], ["Ga", 0.3373, 0.1626, 0.0007], ["Ga", 0.5027, 0.4971, 0.9976], ["Ga", 0.666, 0.8286, 0.9999], ["Ga", 0.5009, 0.9942, 0.999], ["Ga", 0.6705, 0.333, 0.0004], ["Ga", 0.8346, 0.6663, 0.0025], ["Ga", 0.836, 0.1635, 0.0004], ["N", 0.1657, 0.6599, 0.015], ["N", 0.3357, 0.9953, 0.0147], ["N", 0.1714, 0.1649, 0.0149], ["N", 0.3372, 0.4987, 0.0133], ["N", 0.5001, 0.8297, 0.0142], ["N", 0.5025, 0.3317, 0.014], ["N", 0.6641, 0.663, 0.0147], ["N", 0.8313, 0.9958, 0.0151], ["N", 0.6681, 0.164, 0.0136], ["N", 0.8364, 0.4975, 0.0148], ["N", 0.0017, 0.8313, 0.0162], ["N", 0.0039, 0.3289, 0.0142], ["Ga", 0.1666, 0.6652, 0.0586], ["Ga", 0.3342, 0.9998, 0.0585], ["Ga", 0.1681, 0.1675, 0.0586], ["Ga", 0.3343, 0.5, 0.0575], ["Ga", 0.4998, 0.833, 0.058], ["Ga", 0.5004, 0.3339, 0.0581], ["Ga", 0.6652, 0.6659, 0.0583], ["Ga", 0.8322, 0.9993, 0.0588], ["Ga", 0.6666, 0.1662, 0.058], ["Ga", 0.8339, 0.4994, 0.0586], ["Ga", 0.0002, 0.8329, 0.0594], ["Ga", 0.001, 0.3329, 0.0581], ["N", 0.0, 0.5, 0.0728], ["N", 0.1667, 0.8333, 0.0728], ["N", 0.0, 0.0, 0.0728], ["N", 0.1667, 0.3333, 0.0728], ["N", 0.3333, 0.6667, 0.0728], ["N", 0.3333, 0.1667, 0.0728], ["N", 0.5, 0.5, 0.0728], ["N", 0.6667, 0.8333, 0.0728], ["N", 0.5, 0.0, 0.0728], ["N", 0.6667, 0.3333, 0.0728], ["N", 0.8333, 0.6667, 0.0728], ["N", 0.8333, 0.1667, 0.0728], ["Ga", 0.0, 0.5, 0.1169], ["Ga", 0.1667, 0.8333, 0.1169], ["Ga", 0.0, 0.0, 0.1169], ["Ga", 0.1667, 0.3333, 0.1169], ["Ga", 0.3333, 0.6667, 0.1169], ["Ga", 0.3333, 0.1667, 0.1169], ["Ga", 0.5, 0.5, 0.1169], ["Ga", 0.6667, 0.8333, 0.1169], ["Ga", 0.5, 0.0, 0.1169], ["Ga", 0.6667, 0.3333, 0.1169], ["Ga", 0.8333, 0.6667, 0.1169], ["Ga", 0.8333, 0.1667, 0.1169], ["N", 0.1667, 0.6667, 0.1313], ["N", 0.3333, 1.0, 0.1313], ["N", 0.1667, 0.1667, 0.1313], ["N", 0.3333, 0.5, 0.1313], ["N", 0.5, 0.8333, 0.1313], ["N", 0.5, 0.3333, 0.1313], ["N", 0.6667, 0.6667, 0.1313], ["N", 0.8333, 1.0, 0.1313], ["N", 0.6667, 0.1667, 0.1313], ["N", 0.8333, 0.5, 0.1313], ["N", 0.0, 0.8333, 0.1313], ["N", 1.0, 0.3333, 0.1313], ["Ga", 0.1667, 0.6667, 0.1753], ["Ga", 0.3333, 1.0, 0.1753], ["Ga", 0.1667, 0.1667, 0.1753], ["Ga", 0.3333, 0.5, 0.1753], ["Ga", 0.5, 0.8333, 0.1753], ["Ga", 0.5, 0.3333, 0.1753], ["Ga", 0.6667, 0.6667, 0.1753], ["Ga", 0.8333, 1.0, 0.1753], ["Ga", 0.6667, 0.1667, 0.1753], ["Ga", 0.8333, 0.5, 0.1753], ["Ga", 0.0, 0.8333, 0.1753], ["Ga", 1.0, 0.3333, 0.1753], ["N", 0.0, 0.5, 0.1897], ["N", 0.1667, 0.8333, 0.1897], ["N", 0.0, 0.0, 0.1897], ["N", 0.1667, 0.3333, 0.1897], ["N", 0.3333, 0.6667, 0.1897], ["N", 0.3333, 0.1667, 0.1897], ["N", 0.5, 0.5, 0.1897], ["N", 0.6667, 0.8333, 0.1897], ["N", 0.5, 0.0, 0.1897], ["N", 0.6667, 0.3333, 0.1897], ["N", 0.8333, 0.6667, 0.1897], ["N", 0.8333, 0.1667, 0.1897], ["Ga", 0.0, 0.5, 0.2338], ["Ga", 0.1667, 0.8333, 0.2338], ["Ga", 0.0, 0.0, 0.2338], ["Ga", 0.1667, 0.3333, 0.2338], ["Ga", 0.3333, 0.6667, 0.2338], ["Ga", 0.3333, 0.1667, 0.2338], ["Ga", 0.5, 0.5, 0.2338], ["Ga", 0.6667, 0.8333, 0.2338], ["Ga", 0.5, 0.0, 0.2338], ["Ga", 0.6667, 0.3333, 0.2338], ["Ga", 0.8333, 0.6667, 0.2338], ["Ga", 0.8333, 0.1667, 0.2338], ["N", 0.1667, 0.6667, 0.2482], ["N", 0.3333, 1.0, 0.2482], ["N", 0.1667, 0.1667, 0.2482], ["N", 0.3333, 0.5, 0.2482], ["N", 0.5, 0.8333, 0.2482], ["N", 0.5, 0.3333, 0.2482], ["N", 0.6667, 0.6667, 0.2482], ["N", 0.8333, 1.0, 0.2482], ["N", 0.6667, 0.1667, 0.2482], ["N", 0.8333, 0.5, 0.2482], ["N", 0.0, 0.8333, 0.2482], ["N", 1.0, 0.3333, 0.2482], ["H", 0.3333, 1.0, 0.2711], ["H", 0.1667, 0.1667, 0.2711], ["H", 0.3333, 0.5, 0.2711], ["H", 0.5, 0.8333, 0.2711], ["H", 0.6667, 0.6667, 0.2711], ["H", 0.6667, 0.1667, 0.2711], ["H", 0.8333, 0.5, 0.2711], ["H", 0.0, 0.8333, 0.2711], ["H", 1.0, 0.3333, 0.2711], ["Zr", 0.5299, 0.161, 0.9331], ["Zr", 0.4554, 0.2883, 0.7589], ["O", 0.663, 0.8366, 0.9578], ["Zr", 0.8371, 0.8896, 0.699], ["O", 0.5937, 0.4379, 0.7851], ["O", 0.9632, 0.1721, 0.9069], ["O", 0.9964, 0.8596, 0.7189], ["O", 0.5133, 0.48, 0.9554], ["O", 0.447, 0.9185, 0.778], ["Zr", 0.1075, 0.1303, 0.8741], ["O", 0.2977, 0.4942, 0.7209], ["O", 0.6827, 0.1047, 0.739], ["O", 0.5128, 0.3237, 0.9059], ["O", 0.4914, 0.5081, 0.6704], ["O", 0.9159, 0.5892, 0.9133], ["O", 0.6563, 0.8132, 0.6741], ["Zr", 0.9339, 0.7539, 0.8834], ["O", 0.0165, 0.0165, 0.6735], ["O", 0.6743, 0.7518, 0.7295], ["O", 0.4584, 0.0382, 0.8973], ["Al", 0.6336, 0.061, 0.8808], ["O", 0.6651, 0.9462, 0.9058], ["O", 0.3262, 0.6765, 0.9582], ["Zr", 0.1371, 0.9694, 0.9372], ["Zr", 0.9207, 0.3142, 0.9246], ["O", 0.4025, 0.1501, 0.79], ["O", 0.4471, 0.7954, 0.7265], ["O", 0.3223, 0.9674, 0.8296], ["O", 0.0091, 0.6974, 0.8485], ["O", 0.474, 0.6411, 0.898], ["Zr", 0.916, 0.2606, 0.8273], ["O", 0.8287, 0.6082, 0.8027], ["Zr", 0.9688, 0.815, 0.816], ["O", 0.3353, 0.1685, 0.6709], ["O", 0.5356, 0.6723, 0.7784], ["Zr", 0.6901, 0.1912, 0.6985], ["O", 0.2334, 0.1331, 0.9107], ["O", 0.2004, 0.3258, 0.9584], ["O", 0.94, 0.1868, 0.7864], ["O", 0.1095, 0.0191, 0.7991], ["O", 0.0587, 0.3274, 0.7374], ["Zr", 0.1037, 0.4641, 0.7018], ["O", 0.9631, 0.4422, 0.7864], ["O", 0.5657, 0.2233, 0.844], ["O", 0.9969, 0.9943, 0.9623], ["O", 0.1507, 0.6715, 0.7226], ["Zr", 0.2557, 0.7941, 0.7628], ["O", 0.5062, 0.9939, 0.9571], ["Al", 0.4797, 0.2913, 0.8653], ["O", 0.3039, 0.3568, 0.7736], ["Zr", 0.3577, 0.5393, 0.7961], ["O", 0.0767, 0.9457, 0.8561], ["O", 0.841, 0.7, 0.6735], ["O", 0.3078, 0.735, 0.9037], ["O", 0.9618, 0.9306, 0.9082], ["Zr", 0.2636, 0.5435, 0.8733], ["O", 0.8333, 0.9986, 0.7354], ["O", 0.6785, 0.9725, 0.7976], ["Zr", 0.3039, 0.8764, 0.8683], ["Zr", 0.5527, 0.0474, 0.8154], ["Zr", 0.3358, 0.3337, 0.9292], ["O", 0.8528, 0.1592, 0.9587], ["O", 0.8712, 0.3618, 0.7153], ["Zr", 0.6084, 0.6449, 0.8628], ["O", 0.0065, 0.1579, 0.8433], ["O", 0.421, 0.5754, 0.84], ["O", 0.3319, 0.673, 0.6736], ["O", 0.5626, 0.2583, 0.7252], ["O", 0.0058, 0.5437, 0.6723], ["O", 0.5063, 0.9263, 0.8549], ["O", 0.8299, 0.5897, 0.7361], ["O", 0.1071, 0.7649, 0.7916], ["O", 0.1405, 0.8334, 0.9042], ["O", 0.654, 0.3276, 0.6701], ["Zr", 0.7131, 0.4037, 0.8192], ["O", 0.6766, 0.3376, 0.958], ["Zr", 0.0694, 0.5855, 0.8192], ["O", 0.5431, 0.4924, 0.7277], ["O", 0.848, 0.8331, 0.7814], ["Zr", 0.5012, 0.3482, 0.6922], ["Zr", 0.4897, 0.6354, 0.7055], ["O", 0.8011, 0.1411, 0.6721], ["Zr", 0.6214, 0.9002, 0.7577], ["O", 0.1089, 0.1193, 0.7375], ["Al", 0.2732, 0.0887, 0.8181], ["Zr", 0.9641, 0.668, 0.7032], ["Zr", 0.8691, 0.2866, 0.7575], ["Zr", 0.1245, 0.6536, 0.9295], ["O", 0.1302, 0.4384, 0.8356], ["O", 0.2458, 0.627, 0.7855], ["O", 0.8181, 0.6626, 0.9622], ["Zr", 0.8408, 0.9942, 0.9324], ["O", 0.8837, 0.4275, 0.8412], ["O", 0.1339, 0.3572, 0.6714], ["O", 0.1726, 0.8525, 0.6737], ["O", 0.7136, 0.241, 0.7958], ["O", 0.3463, 0.1471, 0.9585], ["O", 0.5955, 0.4649, 0.8512], ["Al", 0.2151, 0.3177, 0.7377], ["Zr", 0.3403, 0.8442, 0.6951], ["O", 0.2878, 0.9516, 0.7274], ["O", 0.4997, 0.0092, 0.6742], ["Zr", 0.9716, 0.0382, 0.7701], ["O", 0.7461, 0.1342, 0.85], ["O", 0.8038, 0.7711, 0.8487], ["Zr", 0.489, 0.7861, 0.9288], ["O", 0.7204, 0.2164, 0.9086], ["O", 0.0043, 0.4792, 0.9584], ["O", 0.243, 0.6918, 0.8485], ["O", 0.3263, 0.2554, 0.7203], ["O", 0.7219, 0.6503, 0.9002], ["Zr", 0.1837, 0.0387, 0.7041], ["O", 0.1523, 0.8151, 0.9612], ["Zr", 0.7139, 0.5224, 0.9334], ["O", 0.3066, 0.2039, 0.8496], ["O", 0.089, 0.4793, 0.9031], ["O", 0.2587, 0.3632, 0.8904], ["Zr", 0.7121, 0.6283, 0.7633]]}, "definitions": "The barrier for holes is the channel's valence edge less the insulator's, and that for electrons is the insulator's conduction edge less the channel's. By our own rule, the glass's valence edge passes over one filled level for every 20 anions, which in oxides usually puts it 0.2 to 0.7 eV under the highest, and with nitrogen can put it further. Its conduction edge passes over up to as many empty levels that are spread over fewer than ten atoms.", "run_times": ["r²SCAN and HSE06 on the channel's crystal (4 atoms): 11 s on 16 vCPUs (Intel Xeon).", "melt, quench and vibrations of the glass with PET-MAD, 6 runs (103 atoms): 2,084 to 2,220 s each on 4 vCPUs (AMD EPYC).", "r²SCAN relaxation of the glass in the DFT code, 6 runs (103 atoms): 127 to 911 s each on 16 vCPUs (AMD EPYC, Intel Xeon).", "levels of the glass in the DFT code, once with HSE06 and twice with dielectric-dependent PBE0, 6 runs (103 atoms): 203 to 425 s each on 16 vCPUs (AMD EPYC, Intel Xeon).", "melt and quench of the insulator on the channel with PET-MAD, 10 runs (286 atoms): 629 to 1,552 s each on 16 vCPUs (AMD EPYC, Intel Xeon).", "r²SCAN relaxation of the stack in the DFT code, 10 runs (376 atoms): 419 to 1,064 s each on 16 vCPUs (AMD EPYC, Intel Xeon)."]}